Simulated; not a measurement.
{"property": "formation energy and charge levels of a defect in a 2D semiconductor or insulator", "host": "monolayer GaS (GaSe type)", "formula": "GaS", "defect": "an adatom of Li", "symbol": "Li_ad", "series": ["Adatoms on monolayer GaS, with what is put in changing", "Monolayers with Li as an adatom, with the host changing"], "method": "Plane-wave PAW DFT in our DFT code, on a free-standing monolayer that repeats only in its plane, with no symmetry and no vibrations. r²SCAN+rVV10 made 85 rough relaxations in a cell of 48 sites at one k-point, from different sites, remade bonds, random moves and net spins, and from the lowest neutral shapes among 120 relaxations in a learned potential. The search had no starts from the learned potential PET-MAD. In 3,051 other cases its starts gave a neutral form over 0.1 eV (4% of a typical gap) below the other first starts' in 1.0%, and such a form of another defect in 2.4%. That test covered only neutral states. r²SCAN+rVV10 relaxed the lowest few at each charge in the main cell of 144 sites at Γ, and HSE06, which has no dispersion here, relaxed the lowest few of those, and each charge's shape at the next. r²SCAN+rVV10 also tried HSE06's lowest. rev-vdW-DF2 relaxed only r²SCAN+rVV10's lowest, or failing that HSE06's. Each of these three functionals has its own lattice, which is held. Forces were brought under 0.025 eV/Å. The charges from −2 to +2 were tried. The screened hybrid is a single point on HSE06's structure. It is r²SCAN with a share of exact exchange that follows the sheet's calculated screening, from 15% at short range to 100% at long range. Spin–orbit coupling is only in the values that name it, which are single points with any moment along the normal. Each listed charge's lowest state in the main cell was tested by our DFT code's search for lower electronic states. A charged cell is corrected to a lone defect by our own form of the dielectric-slab correction (after Komsa and others, Phys. Rev. X 4, 031044), with r²SCAN+rVV10's static polarisabilities and the far atoms' potentials.", "lab_check_and_known_error": "This kind missed its lab check for levels, sites and ionisation energies, and passed it for the type of doping. The levels were measured by tunnelling in Mo and W dichalcogenides on substrates, while these sheets are free, and are themselves uncertain by 0.1 to 0.35 eV. With spin–orbit shifts added, HSE06's one-electron levels missed 21 measured depths by 0.30 eV on average (14% of the gap, against a mark of 10%), mostly by being shallower, and ordered 87% of clearly different pairs rightly. Its charge transition levels missed 12 by 0.29 eV (15%), the screened hybrid's by 0.27 (14%), and both ordered only 55% rightly. HSE06 had the measured type of doping in 24 of 26 cases, and the site, shape or spin in 10 of 14, some of them measured on thicker crystals, and two hosts' ionisation energies missed by 3% on average. Before doubtful measurements were set aside those were 25 of 29, 10 of 15 and, for three hosts, 6%. No formation energy was checked against a measurement. In r²SCAN+rVV10, and mostly in Mo and W dichalcogenides, a cell about twice as large moved formation energies and levels by 0.02 eV on average (under 1% of the mean energy or gap), though a shallow carrier's can move by 0.2. In that functional VASP repeated 49 formation energies to 0.02 eV on average (0.7% of their mean size), and 99 levels to under 0.01 eV (0.3% of the gap). In 59 cases from across this kind, a search with three times the starts found an HSE06 state that was over 0.1 eV lower (4% of a typical gap) at 10 of 195 charges, by up to 0.85 eV, though at none in a Mo or W dichalcogenide.", "definitions": "A defect counts as named while its guests stay near their sites and no other atom leaves its own by most of a bond. Other defects of the same atoms, such as swaps, weren't searched in full. Charge transition levels are thermodynamic, between the lowest shapes and spins found at each charge, and include the weakly screened energy of charging a sheet in vacuum. Of the band gaps, only the screened hybrid's and G₀W₀'s have that energy too, so a level just beyond another method's edge (a negative depth) can be inside a free sheet's gap. The screened hybrid's depths can be a few tenths of an eV too large, as its gap is mostly wider than G₀W₀'s and lacks spin–orbit coupling. A substrate or a dielectric would narrow the gap, and make donors and acceptors shallower. A carrier spreads over the cell if its mean weight on the outer half of the atoms is over 60% of that on all. A charge that is only such a carrier isn't counted, and a method that doesn't hold a charge has no value for its levels. A defect that is positive at mid-gap acts as a donor, and one that is negative as an acceptor, while a neutral one may still be a deep trap. There two charges are given where a level lies within 0.1 eV, and a neutral defect's spread carrier counts as given up. The screening length is 2π times the in-plane polarisability. One-electron levels are Kohn–Sham eigenvalues above that method's valence band, aligned by the far atoms with no charge correction. They're among the ten bands on either side of the last filled one, less those that spread over the cell. Without spin or spin–orbit coupling each holds two electrons. HSE06's solid reservoirs have r²SCAN+rVV10's cells, which are scaled to its own minimum unless they hold layers, chains or molecules. In a limit that is rich in one of the host's elements, the monolayer sets the other's, and no further compound is considered. A method in which the monolayer is unstable against its elements has no such limits. Heights count from the bent sheet, and nearest atoms are in Å from the defect's middle, with z along the normal. Moments are Hirshfeld's. A small v is a vacancy.", "notes": ["Li_ad(0) ended with another shape in rev-vdW-DF2 than it started with.", "At the charge +2, r²SCAN+rVV10 didn't hold a further hole at the defect.", "In r²SCAN+rVV10 the level to the charge -2 lies well inside the conduction band, and isn't listed."], "host_values": {"lattice_constants_Å": {"HSE06": [3.598], "r²SCAN+rVV10": [3.577], "rev-vdW-DF2": [3.61]}, "bonds_in_HSE06_Å": {"Ga–S": [2.33], "Ga–Ga": [2.46]}, "band_gap_eV": {"HSE06": 3.24, "screened hybrid": 4.29, "r²SCAN+rVV10": 2.81, "rev-vdW-DF2": 2.43, "r²SCAN+rVV10 with spin–orbit coupling": 2.8, "G₀W₀ from r²SCAN, on HSE06's structure": 4.25}, "valence_band_from_the_vacuum_eV": {"HSE06": -6.78, "screened hybrid": -7.34, "r²SCAN+rVV10": -6.49, "rev-vdW-DF2": -6.45, "r²SCAN+rVV10 with spin–orbit coupling": -6.49}, "static_screening_length_in_r²SCAN+rVV10_Å": 32.8, "carriers_trapped_by_the_perfect_sheet": {"about": "In the same cells and methods, the sheet with no defect was searched for a pair of holes or of electrons that traps itself, from joined atoms and broken bonds, and in HSE06 for a single carrier, from a few distortions. A positive depth means that they are lower trapped than in the band, and a negative one that the state is metastable. No barrier to trapping was calculated, and none of this was checked against a measurement.", "states": [{"carriers": "two electrons", "structure_in_HSE06": "Of the host's atoms, these have drawn together: Ga–Ga from 4.36 to 2.71 Å. Of the host's atoms, these have drawn apart: Ga–S from 2.33 to 3.26 Å and Ga–S from 2.33 to 3.27 Å.", "transition": "(0/-2)", "below_the_conduction_band_eV": {"HSE06": -0.64, "screened hybrid": -0.13, "r²SCAN+rVV10": -0.77}}, {"carriers": "a hole", "structure_in_HSE06": "No bond is made or broken. The largest moment is 0.12 μB, on Ga.", "transition": "(+1/0)", "above_the_valence_band_eV": {"HSE06": -0.27, "screened hybrid": 0.25}}, {"carriers": "two holes", "structure_in_HSE06": "Of the host's atoms, these have drawn apart: Ga–Ga from 2.46 to 4.32 Å.", "transition": "(+2/0)", "above_the_valence_band_eV": {"HSE06": -0.43, "screened hybrid": 0.01, "r²SCAN+rVV10": -0.83}}]}, "formation_energy_eV_per_formula_unit": {"HSE06": -1.55, "r²SCAN+rVV10": -1.46, "rev-vdW-DF2": -1.28}}, "formation_energy_when_neutral_eV": {"from bcc Li": {"HSE06": 0.43, "r²SCAN+rVV10": 0.35, "rev-vdW-DF2": 0.26}}, "energy_released_as_the_free_neutral_atom_joins_the_sheet_eV": {"HSE06": 1.12, "r²SCAN+rVV10": 1.27, "rev-vdW-DF2": 1.29}, "charge_with_the_Fermi_level_at_mid_gap": {"HSE06": "+1", "screened hybrid": "+1", "r²SCAN+rVV10": "+1", "rev-vdW-DF2": "+1"}, "charges_stable_within_the_gap": {"HSE06": [1, 0, -1], "screened hybrid": [1, 0, -1]}, "charge_transition_levels": [{"transition": "(+1/0)", "from_the_vacuum_eV": {"HSE06": -4.15, "screened hybrid": -4.18, "r²SCAN+rVV10": -4.19, "rev-vdW-DF2": -4.4, "r²SCAN+rVV10 with spin–orbit coupling": -4.19}, "above_the_valence_band_eV": {"HSE06": 2.62, "screened hybrid": 3.15, "r²SCAN+rVV10": 2.31, "rev-vdW-DF2": 2.05, "r²SCAN+rVV10 with spin–orbit coupling": 2.3}, "below_the_conduction_band_eV": {"HSE06": 0.61, "screened hybrid": 1.14, "r²SCAN+rVV10": 0.5, "rev-vdW-DF2": 0.38, "r²SCAN+rVV10 with spin–orbit coupling": 0.5}}, {"transition": "(0/-1)", "from_the_vacuum_eV": {"HSE06": -4.12, "screened hybrid": -4.12, "r²SCAN+rVV10": -4.11, "rev-vdW-DF2": -4.41, "r²SCAN+rVV10 with spin–orbit coupling": -4.11}, "above_the_valence_band_eV": {"HSE06": 2.66, "screened hybrid": 3.22, "r²SCAN+rVV10": 2.38, "rev-vdW-DF2": 2.04, "r²SCAN+rVV10 with spin–orbit coupling": 2.38}, "below_the_conduction_band_eV": {"HSE06": 0.58, "screened hybrid": 1.07, "r²SCAN+rVV10": 0.42, "rev-vdW-DF2": 0.39, "r²SCAN+rVV10 with spin–orbit coupling": 0.42}}], "agreement_of_the_methods": "HSE06, r²SCAN+rVV10 and rev-vdW-DF2 agree on the sign of the formation energy from the elements, and span 0.17 eV, or 40% of the largest. HSE06, screened hybrid, r²SCAN+rVV10 and rev-vdW-DF2 agree on its charge at mid-gap. From the vacuum, the 4 functionals' (+1/0) levels span 0.25 eV, or 8% of HSE06's gap. From the vacuum, the 4 functionals' (0/-1) levels span 0.30 eV, or 9% of HSE06's gap.", "states": [{"charge": 1, "method": "HSE06", "net_spin_μB": 0, "structure": "One Li lies 1.42 Å beyond the sheet's outer plane of atoms, in a hollow, with 3 S at 2.50 Å.", "Bader_charges_e": ["Li +0.92"], "one_electron_levels_in_the_gap_eV": {"HSE06": [], "r²SCAN+rVV10 with spin–orbit coupling": []}, "charge_correction_eV": 0.88, "nearest_atoms": ["Li 0.00 0.00 3.66", "S 0.00 -2.04 2.23", "S 1.77 1.02 2.23", "S -1.77 1.02 2.22", "Ga 0.00 2.12 1.12", "Ga 1.84 -1.06 1.12", "Ga -1.84 -1.06 1.12"], "next_states_found": [{"higher_by_eV": {"HSE06": 0.04}, "net_spin_μB": 0, "structure": "One Li lies 1.52 Å beyond the sheet's outer plane of atoms, in line with a site of Ga along the normal, with 3 S at 2.53 Å and 1 Ga at 2.78 Å."}]}, {"charge": 0, "method": "HSE06", "net_spin_μB": 1, "structure": "One Li lies 1.25 Å beyond the sheet's outer plane of atoms, in line with a site of Ga along the normal, with 3 S at 2.33 and 2.48 (×2) Å and 1 Ga at 2.87 Å. Of the host's atoms, these have drawn apart: Ga–S from 2.33 to 3.22 Å.", "largest_moments_μB": ["Ga 0.27", "Ga 0.10", "Ga 0.07", "Ga 0.06", "S 0.06"], "Bader_charges_e": ["Li +0.90"], "one_electron_levels_in_the_gap_eV": {"HSE06": ["1.88: up, filled, 64% on Ga, 36% on S", "2.88: down, empty, 64% on Ga, 36% on S"], "r²SCAN+rVV10 with spin–orbit coupling": ["1.81: filled", "2.51: empty"]}, "nearest_atoms": ["Li 0.00 0.00 3.51", "S 1.70 -0.98 2.25", "S -1.92 -0.97 2.29", "S -0.11 2.16 2.30", "Ga -0.77 0.45 0.78"], "next_states_found": [{"higher_by_eV": {"HSE06": 0.02}, "net_spin_μB": 1, "structure": "One Li lies 1.33 Å beyond the sheet's outer plane of atoms, in a hollow, with 3 S at 2.37 and 2.48 (×2) Å. Of the host's atoms, these have drawn apart: Ga–S from 2.33 to 3.05 Å."}, {"higher_by_eV": {"HSE06": 0.08}, "net_spin_μB": 1, "structure": "One Li lies 1.35 Å beyond the sheet's outer plane of atoms, in a hollow, with 3 S at 2.39, 2.44 and 2.50 Å."}]}, {"charge": -1, "method": "HSE06", "net_spin_μB": 0, "structure": "One Ga lies 0.62 Å inwards and 1.19 Å sideways from a site of Ga, with 3 Ga at 2.40 and 2.79 (×2) Å, 2 S at 2.51 Å and 1 Li at 2.90 Å. From it, that site's other neighbours are 1 S at 3.99 Å. One Li lies 1.97 Å outwards and 0.13 Å sideways from a site of Ga, with 3 S at 2.30 and 2.38 (×2) Å and 1 Ga at 2.90 Å.", "Bader_charges_e": ["Ga +0.34", "Li +0.89"], "one_electron_levels_in_the_gap_eV": {"HSE06": ["0.04 (×2): filled, 64% on S, 35% on Ga", "1.77: filled, 64% on Ga, 36% on S"], "r²SCAN+rVV10 with spin–orbit coupling": ["0.04 (×4): filled", "1.63 (×2): filled"]}, "charge_correction_eV": 0.72, "nearest_atoms": ["Ga -0.73 0.42 0.61", "Li 0.42 -0.24 3.19", "S 2.32 -1.34 2.50", "S -1.56 -1.23 2.30", "S 0.28 1.97 2.30", "Ga 0.47 -0.27 -1.36", "Ga -3.38 -0.15 1.25", "Ga -1.56 3.00 1.26", "Ga -1.47 2.89 -1.19", "Ga -3.24 -0.17 -1.19", "S -1.52 -1.23 -2.36", "S 0.31 1.93 -2.36", "S -3.36 1.94 2.33", "Ga 3.85 -0.23 1.26", "Ga 2.12 -3.22 1.26", "Ga 2.09 2.92 1.22", "Ga -1.49 -3.27 1.22"], "next_states_found": [{"higher_by_eV": {"HSE06": 0.03}, "net_spin_μB": 0, "structure": "One Ga lies 1.01 Å sideways from a site of Ga, with 2 S at 2.32 and 2.40 Å and 2 Ga at 2.49 and 2.51 Å. From it, that site's other neighbours are 1 S at 3.32 Å. One Li lies 1.39 Å beyond the sheet's outer plane of atoms, in a hollow, with 3 S at 2.30, 2.32 and 2.52 Å. Of the host's atoms, these have drawn apart: Ga–S from 2.33 to 3.32 Å. The sheet bends by 0.2 Å across the cell."}]}], "lowest_neutral_shapes_of_the_search": [{"method": "r²SCAN+rVV10, roughly, in the small cell", "above_the_lowest_eV": 0.0, "net_spin_μB": 1, "structure": "One Li lies 1.28 Å beyond the sheet's outer plane of atoms, in line with a site of Ga along the normal, with 3 S at 2.34 and 2.48 (×2) Å and 1 Ga at 2.88 Å. Of the host's atoms, these have drawn apart: Ga–S from 2.33 to 3.13 Å."}, {"method": "r²SCAN+rVV10, roughly, in the small cell", "above_the_lowest_eV": 0.01, "net_spin_μB": 1, "structure": "One Li lies 1.32 Å beyond the sheet's outer plane of atoms, in a hollow, with 3 S at 2.38 and 2.49 (×2) Å. Of the host's atoms, these have drawn apart: Ga–S from 2.33 to 2.96 Å."}, {"method": "r²SCAN+rVV10, roughly, in the small cell", "above_the_lowest_eV": 0.05, "net_spin_μB": 1, "structure": "One Li lies 1.43 Å beyond the sheet's outer plane of atoms, in a hollow, with 3 S at 2.42 and 2.46 (×2) Å."}, {"method": "r²SCAN+rVV10, roughly, in the small cell", "above_the_lowest_eV": 0.18, "net_spin_μB": 1, "structure": "One Li lies 1.49 Å beyond the sheet's outer plane of atoms, in line with a site of Ga along the normal, with 3 S at 2.49 (×2) and 2.52 Å and 1 Ga at 2.73 Å."}], "run_times": ["r²SCAN+rVV10 single point in our DFT code (48 atoms): 14 s on 4 vCPUs (AMD EPYC).", "r²SCAN+rVV10 rough relaxations of the search, up to eight in turn, in our DFT code, 16 runs (49 atoms): 84 to 7,533 s each on 4 vCPUs (AMD EPYC 9755).", "relaxations with a learned potential, and not DFT (49 atoms): 3 s on one shared H100.", "r²SCAN+rVV10 single point in our DFT code, 5 runs (144 to 145 atoms): 38 to 208 s each on 16 vCPUs (AMD EPYC, AMD EPYC 9755).", "r²SCAN+rVV10 relaxation in our DFT code, 12 runs (145 atoms): 131 to 2,117 s each on 16 vCPUs (AMD EPYC 9755, Intel Xeon 6975P-C).", "HSE06 single point in our DFT code (144 atoms): 14 s on one H200.", "HSE06 relaxation in our DFT code, 11 runs (145 atoms): 13 to 30 s each on one H100.", "HSE06 search for a lower electronic state in our DFT code, 6 runs (145 atoms): 31 to 44 s each on one H100.", "r²SCAN+rVV10 search for a lower electronic state in our DFT code, 6 runs (145 atoms): 213 to 448 s each on 16 vCPUs (AMD EPYC 9755, Intel Xeon 6975P-C).", "screened hybrid single point in our DFT code (144 atoms): 35 s on one H200.", "screened hybrid single point with a search for a lower electronic state in our DFT code, 3 runs (145 atoms): 40 to 99 s each on one H100.", "rev-vdW-DF2 single point in our DFT code (144 atoms): 43 s on 16 vCPUs (AMD EPYC).", "rev-vdW-DF2 relaxation with a search for a lower electronic state in our DFT code, 3 runs (145 atoms): 111 to 430 s each on 16 vCPUs (AMD EPYC 9755, Intel Xeon 6975P-C).", "r²SCAN+rVV10 spin–orbit single point in our DFT code (144 atoms): 12 s on one H200.", "r²SCAN+rVV10 spin–orbit single point with a search for a lower electronic state in our DFT code, 3 runs (145 atoms): 14 to 32 s each on one H100."]}